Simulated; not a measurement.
{"formula": "Ag3SiCl2F6", "space_group": "C2/m", "property": "plasma frequency and Fermi velocity", "method": {"name": "r²SCAN", "program": "The DFT code and BoltzTraP2 26.3.1", "known_error": "In our tests on 28 metals, its plasma frequencies missed the measured ones by 13% in the median and were mostly too high, most of all in the magnets Fe and FeSn, at 1.7 and 2.6 times the measured."}, "notes": ["BoltzTraP2 interpolated the bands from 832 irreducible k-points. The sums over the Fermi surface are at 300 K, without spin–orbit coupling. The plasma frequency is Drude's, unscreened. All electrons are taken to have one mean free path λ, which isn't calculated. Correlations that make electrons heavier are left out.", "These are the figures of the magnetic order that is given, and can change much with that order.", "The remaining notes are on the crystal's structure and ground state.", "Without a U, r²SCAN can turn an insulating oxide or halide with moments into a metal.", "r²SCAN can give a metal moments that are too large, or that the real one lacks, and can choose the wrong order."], "caution": "The crystal's structure or ground state is in some doubt; see the notes after the results.", "values": {"plasma_frequency_eV": 1.1, "rms_fermi_velocity_1e5_m_per_s": 1.56, "resistivity_times_mean_free_path_1e-16_ohm_m2": 67.8, "lowest_plasma_frequency_eV": 0.73, "highest_plasma_frequency_eV": 1.48, "resistivity_times_mean_free_path_along_best_axis_1e-16_ohm_m2": 40.2, "resistivity_times_mean_free_path_along_worst_axis_1e-16_ohm_m2": 136, "spin_polarisation_of_current_percent": -70}, "structure": {"cell": {"a": 12.579, "b": 6.202, "c": 4.691, "beta": 88.7}, "sites": [["Ag", "2a", 0, 0, 0], ["Ag", "4f", 0.25, 0.25, 0.5], ["Si", "2d", 0, 0.5, 0.5], ["Cl", "4i", 0.1879, 0, 0.1254], ["F", "4i", 0.3917, 0, 0.7165], ["F", "8j", 0.0579, 0.3039, 0.6999]], "relaxed_in": "r²SCAN", "starting_structure": "a calculated one from the Alexandria database"}, "ground_state": {"method": "r²SCAN", "program": "dft", "energy_above_hull_meV_per_atom": 0, "magnetic_order": "ferromagnetic", "kind_of_order_is_decided_in_this_method": false}, "notes_on_the_results": {"notes": ["The plasma frequency is 1.48 eV at 28° from [101], 0.95 along b and 0.73 at 21° from [10−1], with a root mean square of 1.10.", "The resistivity times λ is 40.2 × 10⁻¹⁶ Ω m² at 28° from [101], 83.0 along b and 136 at 21° from [10−1], with a harmonic mean of 67.8.", "The mean plasma frequency is 0.42 eV for the majority spin and 1.01 eV for the minority spin, which add in squares. In these sums the two spins have 0.06 and 0.23 states per eV and atom, with root-mean-square velocities of 1.31 and 1.62 × 10⁵ m/s. With one relaxation time, the current's spin polarisation is 70%, in favour of the minority spin.", "The remaining notes are on the crystal's structure and ground state.", "The magnetic order is undecided, since the lowest states are too close to rank with confidence.", "The ground state's Fermi level lies about 0.5 eV below a gap of about 2.7 eV, with 1 hole between them for every 12 atoms."]}, "run_times": {"this_property": ["r²SCAN single point with band energies, 6 runs (12 atoms, 576 k-points, spin-polarised): from 20 s (bands at 320 k-points) to 50 s (bands at 311 k-points) on 16 vCPUs, summing to 3.6 min.", "BoltzTraP2, band interpolation and Boltzmann transport, 3 runs (12 atoms, 6 bands): from 3 s (311 irreducible k-points) to 5 s (832 irreducible k-points) on 4 vCPUs (Intel Xeon), summing to 12 s.", "Together these used 59 vCPU-minutes."]}}